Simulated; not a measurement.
{"material": "amorphous Si₉₂Ti₈ oxide", "nominal_atomic_percent": {"O": 66.67, "Si": 30.67, "Ti": 2.67}, "how_its_cells_were_made": "The learned potential PET-MAD-S 1.6 cooled 6 melts of about 100 atoms (starting temperature 4400 to 4500 K) at 97 to 99 K/ps, with its pressure corrected to DFT's, to 45% of their starting temperature, and then to 300 K in a few ps. VASP, in r²SCAN+rVV10 without spin, then relaxed each glass's atoms and volume at 0 K. Springs kept the hot anions from pairing. So fast a quench leaves more disorder than a real glass has, and the composition may really crystallise or unmix.", "cell": "Number 6 of 6. One cell's values scatter about the glass's.", "atoms_in_the_cell": {"O": 66, "Si": 30, "Ti": 3}, "structure": {"method": "A learned potential's quench, last relaxed in r²SCAN+rVV10 by our DFT code.", "cubic_cell_side_angstrom": 11.521, "positions_angstrom": {"O": [[11.13, 4.35, 6.01], [6.64, 2.25, 5.59], [5.66, 10.82, 0.23], [0.39, 9.09, 7.18], [8.72, 0.66, 4.43], [7.73, 6.72, 1.63], [3.93, 0.59, 5.97], [3.13, 10.23, 11.04], [6.67, 4.34, 2.08], [2.43, 7.65, 8.09], [9.59, 1.0, 10.84], [7.64, 2.35, 0.56], [0.41, 1.15, 8.9], [9.57, 5.75, 9.32], [1.48, 0.03, 6.79], [5.56, 2.57, 7.99], [5.83, 8.29, 11.17], [11.1, 1.89, 6.61], [5.54, 9.11, 2.19], [2.07, 5.06, 5.26], [9.51, 8.83, 6.02], [7.02, 8.6, 6.63], [6.46, 4.65, 6.45], [11.1, 5.89, 4.06], [0.47, 6.66, 6.53], [6.21, 11.45, 4.75], [1.87, 1.63, 4.79], [2.19, 2.25, 2.32], [10.13, 7.83, 1.82], [9.04, 7.63, 11.01], [9.17, 3.6, 2.39], [7.84, 9.3, 1.05], [6.12, 0.1, 7.44], [3.35, 5.24, 7.66], [11.06, 3.75, 8.58], [8.93, 8.12, 8.42], [5.58, 7.84, 4.55], [7.03, 1.96, 3.02], [4.83, 7.25, 7.02], [4.18, 3.49, 5.92], [1.75, 3.3, 7.16], [4.76, 9.73, 6.17], [11.08, 10.56, 5.04], [0.97, 8.88, 0.94], [4.71, 0.48, 9.6], [0.72, 8.61, 3.46], [5.17, 6.51, 2.4], [8.86, 3.36, 10.05], [7.21, 1.31, 9.64], [10.4, 11.05, 7.46], [5.84, 5.69, 0.02], [8.66, 4.31, 4.9], [3.69, 1.16, 0.36], [7.07, 6.67, 9.47], [8.45, 6.41, 6.43], [0.21, 3.43, 3.68], [11.43, 1.05, 3.1], [0.49, 10.69, 10.77], [2.29, 8.21, 5.54], [10.47, 10.24, 2.32], [1.82, 11.28, 1.47], [1.05, 1.8, 0.02], [2.38, 10.56, 4.43], [3.32, 8.34, 3.2], [8.69, 4.0, 7.53], [4.42, 6.73, 9.57]], "Si": [[7.66, 3.06, 2.02], [0.11, 0.6, 7.43], [6.23, 9.4, 0.77], [8.46, 7.95, 6.88], [1.07, 2.11, 3.48], [10.69, 9.82, 6.43], [3.77, 6.72, 8.1], [5.91, 1.13, 8.69], [2.17, 8.97, 4.13], [5.77, 6.85, 10.42], [2.22, 1.29, 1.04], [8.7, 7.89, 1.04], [6.36, 5.81, 1.55], [1.65, 10.19, 0.27], [8.3, 1.97, 10.65], [7.18, 1.21, 4.45], [1.42, 7.91, 6.87], [9.54, 4.22, 8.88], [4.31, 11.41, 11.06], [5.3, 11.25, 6.09], [0.51, 5.56, 5.36], [11.35, 8.87, 2.13], [5.69, 3.22, 6.49], [8.06, 4.85, 6.31], [2.87, 4.26, 6.47], [5.54, 8.33, 6.08], [8.65, 7.04, 9.58], [4.89, 7.94, 3.1], [2.42, 0.28, 5.48], [0.14, 3.31, 7.14]], "Ti": [[11.4, 0.84, 10.57], [10.13, 4.3, 3.81], [10.24, 11.4, 3.7]]}}, "density": {"method": "The volume that VASP's r²SCAN+rVV10 gave after the learned potential's quench.", "known_error": "It was 4% from the measured density (root mean square) in 45 oxide glasses and dense films.", "g_per_cm3": 2.22}, "thermal_conductivity": {"method": "Calculated by the harmonic theory of Allen and Feldman, in r²SCAN+rVV10 without spin, by our plane-wave PAW DFT code. That relaxed the cell's atoms again at its volume, to 0.003 eV/Å, and found its force constants by perturbation theory, at 500 eV and Γ. They were interpolated to 4×4×4 wavevectors, with the long-ranged forces of the Born charges. A mode's diffusivity sums its couplings to the others by the heat flux, and we gave that sum's delta function a Gaussian's standard deviation of 1.5 meV, which is four spacings of the lower half of the modes. The modes have Bose–Einstein statistics, and the structure is frozen at every temperature. Anharmonicity, the long free paths of sound waves, any electrons' heat and a film's interfaces are left out.", "known_error": "It usually reads low, and it failed its check on films. For about 55 bulk oxide glasses at room temperature, it gave a median 0.8 of the measured value, and 0.65 to 1.1 for eight in ten. About a quarter of those were measured as diffusivities, which we multiplied by our own heat capacities. For 19 oxide and nitride films the median was 0.8 too, but that range was 0.5 to 1.6, and it predicted the changes between one laboratory's films no better than assuming none. In–Zn and In–Ga–Zn oxides read 0.45 to 0.75, and no oxide of Hf or Zr could be checked. Other temperatures are nearly unchecked, and the cold values can be much lower still, as Si₃N₄'s was at 100 K.", "at_300_k_w_per_m_k": 0.909, "along_x_y_and_z_at_300_k_w_per_m_k": [1.04, 0.785, 0.903], "by_temperature_w_per_m_k": {"100 K": 0.461, "150 K": 0.638, "200 K": 0.758, "250 K": 0.845, "300 K": 0.909, "400 K": 0.996, "500 K": 1.05, "600 K": 1.09}}, "dielectric_response": {"method": "Perturbation theory in r²SCAN+rVV10 by our DFT code, on a shifted 2×2×2 mesh, with the ions' part from the harmonic modes at Γ. One soft mode can dominate that part in a cell.", "known_error": "These weren't themselves checked against measurements. In 356 oxide cells both constants were a median 2% above those of a method in VASP, whose static constant erred by about 25% against measured oxides. That one was 1.6 to 1.8 times too high for five of nine films with much La or Zr, and only 0.4 to 0.6 of the four highest measured constants, those of Nb₂O₅, SrTa₂O₆, LaLuO₃ and a bismuth borate.", "electronic_dielectric_constant": 2.22, "static_dielectric_constant": 4.05, "mean_born_charges_e": {"O": -1.65, "Si": 3.28, "Ti": 3.54}}, "run_times": ["r²SCAN+rVV10 relaxation, perturbation theory with a field and Allen–Feldman sums in our DFT code (99 atoms): 421 s on 16 vCPUs (AMD EPYC)."]}